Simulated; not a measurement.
{"formula": "CuAu3Te2", "space_group": "R-3m", "property": "electric field gradients and quadrupole couplings", "method": {"name": "r²SCAN+rVV10", "program": "dft", "known_error": "These runs use's own PAW data, which differ from the ground state's."}, "notes": ["The gradients are for atoms at rest. Vzz is the tensor's principal value of largest size. A coupling is the size of eQVzz/h, for the isotope's tabulated quadrupole moment Q (Stone, IAEA, INDC(NDS)-0833, 2021).", "Spin–orbit coupling is left out, which can move the gradients at and beside Au and Te. In our tests it moved some heavy elements' by next to nothing, and Bi's in Bi₂Se₃ by over half.", "The remaining notes are on the crystal's structure and ground state.", "r²SCAN+rVV10 puts Cu's and Ag's filled d levels too high, so such a compound's gap is typically 0.6 to 1.1 eV too narrow, and can close.", "With spin–orbit coupling a gap in r²SCAN+rVV10 is usually too narrow, so it needn't be nearer the real one than the gap without."], "values": {"sites": {"Cu": {"Vzz_1e21_V_per_m2": -2.19, "asymmetry": 0.0, "isotope": "63Cu", "quadrupole_coupling_size_MHz": 11.6, "highest_NQR_line_MHz": 5.81}, "Au": {"Vzz_1e21_V_per_m2": -42.6, "asymmetry": 0.25, "Vzz_axis": "towards a neighbouring Te", "isotope": "197Au", "quadrupole_coupling_size_MHz": 564, "highest_NQR_line_MHz": 285}, "Te": {"Vzz_1e21_V_per_m2": -0.31, "asymmetry": 0.0}}}, "structure": {"cell": {"a": 7.945, "c": 8.833}, "sites": [["Cu", "3a", 0, 0, 0], ["Au", "9d", 0.5, 0, 0.5], ["Te", "6c", 0, 0, 0.3023]], "relaxed_in": "r²SCAN+rVV10", "starting_structure": "a calculated one from the Open Quantum Materials Database"}, "ground_state": {"method": "r²SCAN+rVV10", "program": "dft", "energy_above_hull_meV_per_atom": 88, "magnetic_order": "none"}, "notes_on_the_results": {"notes": ["By Löwdin's projections in the DFT code, Au's d orbitals hold 9.76 electrons, and dxy + dx²−y² − (dxz + dyz)/2 − dz² is +0.15, with z along the axis of Vzz. These counts move charge from anions to cations, so they compare only between sites with like neighbours, and to about 0.03 electron. A positive imbalance makes Vzz more positive, but uneven p orbitals, which aren't counted, often outweigh it.", "The gradient at Au is less sure than the known error says. Those of linear gold(I) were 11 to 38% too small, and those of square-planar gold(III) up to 1.9 mm/s off, most of all where the measured one is near zero."]}, "run_times": {"this_property": ["r²SCAN+rVV10 single point with electric field gradients (6 atoms, 250 k-points): 19 s on 4 vCPUs (Intel Xeon).", "r²SCAN+rVV10 single point (6 atoms, 250 k-points): 15 s on 4 vCPUs (AMD EPYC).", "Together these used 2.3 vCPU-minutes."]}}